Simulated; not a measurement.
{"formula": "Ce2H2IBr3", "space_group": "P3m1", "property": "magnetic ground state among collinear orders", "method": {"name": "r²SCAN+rVV10", "program": "dft", "known_error": "On compounds of Ce, Yb and the actinides in our tests, it told rightly whether a magnet has a net moment or is an antiferromagnet in 29 of 41, and gave moments to 30 of 43 that have no magnetic order. Its competing phases and elements may have used any of our builds. Put on one zero, their energies agreed within 0.13 meV per atom in nine of ten, but about one magnetic run in fifty ended in another state."}, "notes": ["The moments are spins alone, and a site's is that within a sphere whose radius is about 0.4 of its atom's shortest bond.", "A label such as Ce1 counts that element's sites, in the structure's order.", "The values with spin–orbit coupling rest on a further run, with no atom moved and the spins started along c. All the others leave it out. A small change in Ce's spin doesn't show that the coupling matters little.", "r²SCAN leaves the 4f electron of trivalent Ce at the Fermi level, which can make an insulator a metal. A partly filled 4f shell has several states in r²SCAN, and a calculation can end in one that is up to 0.1 eV per atom above the lowest.", "Beside the open 4f shell of trivalent Ce, Eu or Yb, the gap in r²SCAN+rVV10 usually opens at the 4f levels, and was 4 to 8 times too narrow in our tests on five oxides.", "The moment on Ce is the spin alone, without the orbital moment, which opposes the spin and is usually larger."], "caution": "Some of these results are doubtful; see the notes after them.", "structure": {"cell": {"a": 4.068, "c": 14.344}, "sites": [["Ce", "1a", 0, 0, 0], ["Ce", "1a", 0, 0, 0.4831], ["H", "1b", "1/3", "2/3", 0.4832], ["H", "1c", "2/3", "1/3", 0.9974], ["I", "1b", "1/3", "2/3", 0.8461], ["Br", "1b", "1/3", "2/3", 0.1338], ["Br", "1c", "2/3", "1/3", 0.3486], ["Br", "1c", "2/3", "1/3", 0.6178]], "relaxed_in": "r²SCAN+rVV10", "starting_structure": "a calculated one from the Open Quantum Materials Database"}, "values": {"magnetic_order": "antiferromagnetic", "kind_of_order_is_decided_in_this_method": false, "net_moment_μB_per_formula_unit": 0.0, "site_moments_μB": {"Ce1": [0.94, -0.94], "Ce2": [0.94, -0.94]}, "with_spin_orbit": {"sizes_of_spin_moments_μB": {"Ce": 0.93}}, "without_it_on_the_same_k_points": {"sizes_of_spin_moments_μB": {"Ce": 0.94}}, "list_of_orders": [{"order": "the ground state's order (spins opposed in 2/3 of the Ce1–Ce1 pairs at 4.05 Å, 2/3 of the Ce2–Ce2 pairs at 4.05 Å, all of the Ce1–Ce2 pairs at 6.95 Å, 1/3 of the Ce1–Ce1 pairs at 7.02 Å and all of the Ce1–Ce2 pairs at 7.43 Å)", "energy_meV_per_magnetic_atom": -190}, {"order": "spins opposed in none of the Ce1–Ce1 pairs at 4.05 Å, 2/3 of the Ce2–Ce2 pairs at 4.05 Å, half of the Ce1–Ce2 pairs at 6.95 Å, none of the Ce1–Ce1 pairs at 7.02 Å and half of the Ce1–Ce2 pairs at 7.43 Å", "energy_meV_per_magnetic_atom": -151}, {"order": "spins opposed in 2/3 of the Ce1–Ce1 pairs at 4.05 Å, 2/3 of the Ce2–Ce2 pairs at 4.05 Å, none of the Ce1–Ce2 pairs at 6.95 Å, 2/3 of the Ce1–Ce1 pairs at 7.02 Å and none of the Ce1–Ce2 pairs at 7.43 Å", "energy_meV_per_magnetic_atom": -132}, {"order": "parallel spins", "energy_meV_per_magnetic_atom": 0}]}, "ground_state": {"method": "r²SCAN+rVV10", "program": "dft", "energy_above_hull_meV_per_atom": 1}, "notes_on_the_results": {"notes": ["By their coarse meshes of k-points, the list's energies can be several meV off.", "The magnetic order is undecided, since the states that were compared may fill their orbitals differently. The values are for the one that ends lowest. Spins are opposed in 2/3 of the Ce1–Ce1 pairs at 4.07 Å and in 2/3 of the Ce2–Ce2 pairs at 4.07 Å.", "This is the lowest state found from 12 collinear starts. The list's distances and energies, per Ce, are from rougher runs with fewer k-points, on the structure relaxed from parallel spins. With the two compared states relaxed and with the full k-points, this state lies 141 meV per Ce below parallel spins. The list leaves out further states, from −132 up.", "In our runs on such 4f spins, the parallel order and the best opposed one mostly lie within a few meV, so a difference this large probably comes from another filling of the 4f orbitals. So the order is in doubt."]}}